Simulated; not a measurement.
{"formula": "RbZn2SbH2", "space_group": "Cmcm", "property": "refractive index and optical absorption", "method": {"name": "r²SCAN by independent particles, moved to HSE06's gap, without excitons, local fields, phonons or spin–orbit coupling", "program": "dft", "known_error": "In our tests on 54 crystals with direct gaps over 1.2 eV, it missed the refractive index measured below the gap by 3% on average, while Abbe numbers were about a quarter too high, and absorption near the edge was often only half the measured."}, "notes": ["If p, d or f levels of Sb form a band edge, spin–orbit coupling mixes them, which can brighten a weak or forbidden transition, though not one that parity forbids, and can shrink the spread between polarisations.", "The onsets share the error of HSE06's gap. In our tests on 150 semiconductors to which it gave 1 to 4 eV, HSE06 missed the measured gap by 0.3 eV on average, and was up to about 1 eV too narrow in ionic ones.", "Coordinates of k are in the reciprocal axes of the conventional cell.", "The remaining notes are on the crystal's structure and ground state.", "The gap in r²SCAN is typically 20 to 30% too narrow, by our tests."], "caution": "Some of these results are doubtful; see the notes after them.", "values": {"refractive_index_at_long_wavelengths": 2.34, "electronic_permittivity": 5.47, "refractive_index_at_589_nm": 2.53, "refractive_index_at_589_nm_by_polarisation": {"along a": 2.35, "along b": 2.64, "along c": 2.58}, "birefringence_at_long_wavelengths": 0.209, "birefringence_at_589_nm": 0.295, "abbe_number": null, "onset_of_direct_absorption_at_1_per_μm_eV": 3.05, "onset_above_band_gap_eV": 0.82, "onset_of_direct_absorption_at_10_per_μm_eV": 3.55, "direct_absorption_at_589_nm_per_μm": 0, "efficiency_of_an_ideal_solar_cell_0.5_μm_thick_by_direct_absorption_percent": 4.3}, "structure": {"cell": {"a": 7.865, "b": 13.869, "c": 5.07}, "sites": [["Rb", "4c", 0, 0.166, 0.25], ["Zn", "8e", 0.3265, 0, 0], ["Sb", "4c", 0, 0.6416, 0.25], ["H", "8g", 0.1943, 0.9557, 0.25]], "relaxed_in": "r²SCAN", "starting_structure": "a calculated one from the Alexandria database"}, "ground_state": {"method": "r²SCAN", "program": "dft", "energy_above_hull_meV_per_atom": 34, "magnetic_order": "none"}, "notes_on_the_results": {"notes": ["Every transition is moved up by 0.52 eV, which makes the least direct gap 2.43 eV, as in HSE06. The band gap in HSE06 is 2.23 eV, and without phonons nothing is absorbed between the two.", "The transition across r²SCAN's least direct gap, at a point near k = (0.48, 0, 0), is weak: its Kane energy 2|p|²/m is 0.03 eV, as a mean over polarisations (0.00 along a, 0.08 along b and 0.00 along c). The first transition at that point whose mean Kane energy is 1 eV or more lies 0.67 eV higher.", "Direct absorption that is under 1 per μm, but can still matter in a thick piece, begins at the least direct gap of 2.43 eV.", "Some polarisation reaches 1 per μm at 3.02 eV, and at 3.24 eV all of them do, a spread of 0.22 eV. By axis, it is first reached at 3.24 eV along a, 3.20 eV along b and 3.02 eV along c.", "Up to 9 eV, the mean ε₂, smoothed by 0.1 eV, has a peak of 13 at 4.9 eV.", "The mean index rises by 0.1682 from 656 to 486 nm, for an Abbe number of 9.1, which doesn't count, since the crystal absorbs at or near those wavelengths.", "Sunlight (AM1.5G) offers 10.0 mA/cm² above the band gap of 2.23 eV, of which a film 500 nm thick on a mirror, with no reflection at its front, absorbs 2.5 by direct transitions. With only the radiative loss of a perfect absorber with that gap, a film's efficiency would be 4.3%.", "Spin–orbit coupling, which is left out, narrows the least direct gap by 0.06 eV, and may move the onsets by as much."]}, "run_times": {"this_property": ["HSE06 single point with band energies (12 atoms, 45 k-points, bands at 4 k-points): 8 s on 16 vCPUs (AMD EPYC).", "r²SCAN single point with independent-particle optics (12 atoms, 60 k-points, 102 bands, k·p interpolation between the k-points): 1.8 min on 4 vCPUs (Intel Xeon).", "r²SCAN single point with independent-particle optics (12 atoms, 60 k-points, 1 k-point for the optics, 21 empty bands): 25 s on 4 vCPUs (Intel Xeon).", "Together these used 11 vCPU-minutes."]}}